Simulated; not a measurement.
{"formula": "NaLiPbF6", "space_group": "P-31c", "property": "relaxed structure and formation energy", "method": {"name": "r²SCAN", "program": "dft", "known_error": "On oxides and halides in our tests, it missed measured formation enthalpies by 0.07 eV per atom and volumes by 1% on average. Its competing phases and elements may have used any of our builds. Put on one zero, their energies agreed within 0.13 meV per atom in nine of ten, but about one magnetic run in fifty ended in another state."}, "notes": ["A learned potential took the relaxation's first steps, and DFT finished it. No distortion of lower symmetry was looked for, except any that an order of spins or orbitals brings, so the crystal may be unstable against one.", "The values with spin–orbit coupling rest on a further run, with no atom moved. All the others leave it out. In our tests on four compounds of Pb, formation energies lay 0.12 eV per atom below measured enthalpies on average without the coupling, and 0.03 below with it.", "The hull is built from a list of measured and predicted phases of these elements, in the same method. Most of those were relaxed by a learned potential and then loosely by DFT, which in a few left the potential's cell as it was.", "Without spin–orbit coupling, which lowers free atoms of Tl, Pb, Bi and Po, the cohesive energy is too high.", "The formation energy is relative to bcc Na, bcc Li, fcc Pb and F₂ molecules.", "Our list of phases has no other structure of this formula, so none was compared.", "The gap of a halide in r²SCAN is typically 25 to 35% too narrow, by our tests."], "structure": {"cell": {"a": 5.356, "c": 9.72}, "sites": [["Na", "2b", 0, 0, 0], ["Li", "2c", "1/3", "2/3", 0.25], ["Pb", "2d", "2/3", "1/3", 0.25], ["F", "12i", 0.0068, 0.3579, 0.1363]], "relaxed_in": "r²SCAN", "before_relaxation": {"source": "a calculated one from the Alexandria database", "space_group": "P-31c", "cell": {"a": 5.484, "c": 9.879}, "sites": [["Na", "2b", 0, 0, 0], ["Li", "2c", "1/3", "2/3", 0.25], ["Pb", "2d", "2/3", "1/3", 0.25], ["F", "12i", 0.0043, 0.358, 0.1365]]}}, "values": {"formation_energy_eV_per_atom": -2.585, "energy_above_hull_meV_per_atom": 22, "cohesive_energy_eV_per_atom": 3.78, "band_gap_eV": 4.23, "gap_is_direct": false, "least_direct_gap_eV": 4.31, "density_g_per_cm3": 4.83, "volume_Å3_per_atom": 13.42, "magnetic_order": "none", "formation_energy_with_spin_orbit_eV_per_atom": -2.553, "band_gap_with_spin_orbit_eV": 4.25, "least_direct_gap_with_spin_orbit_eV": 4.32, "dimensions_of_bonding": 3, "is_polar": false, "nearest_neighbours_Å": {"Li–F": 2.03, "Pb–F": 2.08, "Na–F": 2.32}, "neighbours": {"Na": "6 F at 2.32 Å [NaF₆ octahedron]", "Li": "6 F at 2.03 Å [LiF₆ octahedron, angles 84 to 93°]", "Pb": "6 F at 2.08 Å [PbF₆ octahedron, angles 81 to 94°]", "F": "1 Li at 2.03 Å, 1 Pb at 2.08 Å and 1 Na at 2.32 Å"}, "shortest_distances_of_other_pairs_Å": {"Li–Pb": 3.09, "Na–Li": 3.93, "Na–Pb": 3.93}, "lowest_mixture_of_other_formulas": [{"formula": "Li2PbF6", "space_group": "P-31m", "share_of_atoms": 0.5, "formation_energy_eV_per_atom": -2.636, "structure_is_by_analogy": true}, {"formula": "Na2PbF6", "space_group": "P4_2/mnm", "share_of_atoms": 0.5, "formation_energy_eV_per_atom": -2.577, "structure_is_by_analogy": true}], "energy_above_that_mixture_meV_per_atom": 22}, "notes_on_the_results": {"notes": ["Through its 6 F, Na shares corners with 6 Li and 6 Pb. Through its 6 F, Li shares edges with 3 Pb, and corners with 6 Na. Through its 6 F, Pb shares edges with 3 Li, and corners with 6 Na.", "No moments survive from a start with parallel spins.", "The band gap is indirect, from a point near k = (0.29, 0.29, 0.5) to Γ. The least direct gap lies at Γ. Here k is in the reciprocal axes of the conventional cell."]}, "run_times": {"relaxation_and_ground_state": ["The learned potential PET-MAD, first guess at the structure, which DFT may not use (18 atoms): 10 s on 4 vCPUs (AMD EPYC).", "r²SCAN single point, 3 runs (18 atoms): from 5 s (32 k-points) to 15 s (48 k-points, spin-polarised) on 4 vCPUs (Intel Xeon), summing to 34 s.", "r²SCAN relaxation (18 atoms, 48 k-points, 6 steps): 15 s on 4 vCPUs (Intel Xeon).", "r²SCAN single point with band energies (18 atoms, 48 k-points, bands at 52 k-points): 4 s on 16 vCPUs (AMD EPYC).", "r²SCAN single point with band energies (18 atoms, 48 k-points, bands at 15 k-points): 17 s on 4 vCPUs (Intel Xeon).", "r²SCAN+SOC single point with band energies (18 atoms, 32 k-points, bands at 10 k-points): 11 s on 16 vCPUs (Intel Xeon).", "Together these used 9.1 vCPU-minutes."]}}